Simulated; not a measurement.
{"formula": "CaAuScSe3", "space_group": "P2_1/m", "property": "Mössbauer parameters", "of": {"nucleus": "197Au"}, "method": {"name": "r²SCAN", "program": "dft", "known_error": "Those of linear gold(I) were 11 to 38% too small, and those of square-planar gold(III) up to 1.9 mm/s off, most of all where the measured one is near zero."}, "notes": ["Spin–orbit coupling is left out, which can move the gradients at and beside Au. In our tests it moved some heavy elements' by next to nothing, and Bi's in Bi₂Se₃ by over half."], "caution": "The crystal's structure or ground state is in some doubt; see the notes after the results.", "structure": {"cell": {"a": 7.715, "b": 3.94, "c": 9.341, "beta": 105.38}, "sites": [["Ca", "2e", 0.2281, 0.25, 0.2703], ["Au", "2e", 0.1217, 0.25, 0.5788], ["Sc", "2e", 0.681, 0.25, 0.1708], ["Se", "2e", 0.0761, 0.25, 0.8459], ["Se", "2e", 0.5756, 0.25, 0.8668], ["Se", "2e", 0.6777, 0.25, 0.4679]], "relaxed_in": "r²SCAN", "starting_structure": "a calculated one from the Open Quantum Materials Database"}, "values": {"sites": {"Au": {"isomer_shift_mm_per_s": null, "quadrupole_splitting_mm_per_s": 2.09, "Vzz_1e21_V_per_m2": 19.6, "asymmetry": 0.14, "Vzz_axis": "at 68° to its shortest bond (to Se)"}}}, "ground_state": {"method": "r²SCAN", "program": "dft", "energy_above_hull_meV_per_atom": 84, "magnetic_order": "none"}, "notes_on_the_results": {"notes": ["The parameters are for atoms at rest. Velocities are for the γ ray of 77.3 keV. The splitting has the sign of eQVzz, for the ground level's tabulated quadrupole moment Q of +547 mb (Stone, IAEA, INDC(NDS)-0833, 2021).", "At Au the isomer shift comes out as −0.43 mm/s.", "By Löwdin's projections in the DFT code, Au's d orbitals hold 9.71 electrons, and dxy + dx²−y² − (dxz + dyz)/2 − dz² is −0.02, with z along the axis of Vzz. These counts move charge from anions to cations, so they compare only between sites with like neighbours, and to about 0.03 electron. A positive imbalance makes Vzz more positive, but uneven p orbitals, which aren't counted, often outweigh it.", "The isomer shift is against a source in Pt, from the density at the nucleus by a straight line that is fitted to the measured shifts of 12 sites. It misses those by nearly a fifth of their range, so the shift isn't given as a value.", "The remaining notes are on the crystal's structure and ground state.", "The ground state's bands, in r²SCAN, touch or overlap only slightly, and that functional can close a real gap."]}, "run_times": {"this_property": ["r²SCAN single point with electric field gradients (12 atoms, 672 k-points): 64 s on 16 vCPUs (Intel Xeon).", "r²SCAN single point with electric field gradients on a coarser k-mesh as a check (12 atoms, 320 k-points): 33 s on 4 vCPUs (Intel Xeon).", "r²SCAN single point (12 atoms, 320 k-points): 26 s on 16 vCPUs (AMD EPYC).", "Together these used 26 vCPU-minutes."]}}